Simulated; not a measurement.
{"formula": "Sr8Ag2P", "space_group": "C2/m", "property": "orbital make-up of the electronic states", "method": {"name": "r²SCAN+rVV10, with Löwdin's projections of the states", "program": "our DFT code", "known_error": "In our tests on 61 crystals, our DFT code and VASP agreed within 0.05 eV on a centre and 1 point on a share nine times in ten, but another choice of orbitals often changes a share by 10 to 60% of itself, and typically moves a centre by 0.1 eV, or by 0.3 for an early metal's d and 0.7 for a metal's p."}, "notes": ["Our DFT code projects the states on free atoms' orbitals, made orthogonal by Löwdin's method, and our own script averages over energy, so counts and shares are approximate.", "A shell's centre is the mean energy of the middle 80% of its filled states, over all its element's atoms, and its marks are the means around their 10% and 90% points. Its count includes its share of the bonds, so a formally empty shell has one too.", "Energies are from the Fermi level, and states are counted down to −12 eV, or −17 for P 3p. A shell may have gaps between its marks, so its centre is a mean and needn't be a level. Weight in a distant band can pull a mark far out, and the centre too.", "Densities of states are of both spins, and are converged to about 5%, except beside narrow peaks and in dips. Those at the Fermi level are averaged over about 0.1 eV, so beside a steep edge they take in its tail.", "The rest of the states lies in shells that aren't named, such as most elements' outer s, or in no orbital, as between the atoms. Most metals' empty p shells aren't projected on, so their neighbours' counts and shares take in part of that weight.", "The empty d shell of Sr is projected on for the shares, and not for the counts.", "The d shell of Sr is wide enough to take in part of the neighbours' states, so its weight at the Fermi level can be too high."], "caution": "The crystal's structure or ground state is in some doubt; see the notes after the results.", "structure": {"cell": {"a": 14.708, "b": 8.03, "c": 8.296, "beta": 90.51}, "sites": [["Sr", "4i", 0.1976, 0, 0.1099], ["Sr", "4i", 0.2964, 0, 0.6011], ["Sr", "8j", 0.0407, 0.2504, 0.7516], ["Ag", "4i", 0.0943, 0, 0.4578], ["P", "2a", 0, 0, 0]], "relaxed_in": "r²SCAN+rVV10", "starting_structure": "a calculated one from the Alexandria database"}, "values": {"filled_shells": {"Ag 4d": {"electrons_per_atom": 9.9, "centre_eV": -5.08, "lower_mark_eV": -5.6, "upper_mark_eV": -4.7}, "P 3p": {"electrons_per_atom": 5.0, "centre_eV": -2.38, "lower_mark_eV": -2.9, "upper_mark_eV": -1.1}}, "states_at_the_fermi_level_per_eV_per_atom": 0.63, "mean_states_per_eV_per_atom_in_ranges_from_the_fermi_level": {"−1.5 to 0 eV": 0.56, "−0.3 to 0 eV": 0.64, "0 to 0.3 eV": 0.81, "0 to 1.5 eV": 1.0}, "shares_at_the_fermi_level_percent": {"Sr 4d": 70, "P 3p": 3, "the rest": 27}, "states_at_the_fermi_level_per_eV_per_atom_of_its_element": {"Sr 4d": 0.6, "Ag 4d": 0.016, "P 3p": 0.19}}, "ground_state": {"method": "r²SCAN+rVV10", "program": "our DFT code", "energy_above_hull_meV_per_atom": 90, "magnetic_order": "ferromagnetic", "kind_of_order_is_decided_in_this_method": false}, "notes_on_the_results": {"notes": ["Within 1.5 eV of the Fermi level the density of states, per eV and atom and averaged over about 0.1 eV, is highest (1.20) at +0.95 eV. Within 1.5 eV of the Fermi level it is lowest (0.38) at −1.40 eV.", "The remaining notes are on the crystal's structure and ground state.", "The magnetic order is undecided, since no order with opposed spins was tried. DFT often gives a metal weak moments that the real one lacks, so this one's may not be real."]}, "run_times": {"this_property": ["Our DFT code, r²SCAN+rVV10 single point with density of states, 6 runs (11 atoms, 800-point k-mesh for the density of states, spin-polarised): from 5.5 min (5×5×5 k-mesh) to 20 min (448 k-points) on 16 vCPUs, summing to 70 min.", "Our DFT code, r²SCAN+rVV10 single point with density of states, 2 runs (11 atoms, 448 k-points, 800-point k-mesh for the density of states, spin-polarised): 23 to 26 min each on 32 vCPUs (Intel Xeon).", "Together these used 45 vCPU-hours.", "Of these, the runs added for the analysis of the shells (methods run: r²SCAN+rVV10) used 25 vCPU-hours.", "Of these, the runs added for the analysis of the Fermi level (methods run: r²SCAN+rVV10) used 19 vCPU-hours.", "A calculation may also rest on runs that weren't added for it."]}}